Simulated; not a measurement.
{"formula": "C2H7BF4N4O", "space_group": "P2_1/c", "property": "electric field gradients and quadrupole couplings", "method": {"name": "r²SCAN+rVV10", "program": "dft", "known_error": "In our tests on 74 crystals, 83 quadrupole couplings of various elements lay typically 10% from the measured ones, and within 25% four times in five, though small ones can be far off."}, "notes": ["The gradients are for atoms at rest. Vzz is the tensor's principal value of largest size. A coupling is the size of eQVzz/h, for the isotope's tabulated quadrupole moment Q (Stone, IAEA, INDC(NDS)-0833, 2021). A site's number counts its element's sites in the structure's order.", "Our tests had no ²H, and no ¹⁴N in a molecule. Where water or a CH₃, NH₃ or NH₄ group turns, a measured coupling is an average, and can be far smaller.", "The remaining notes are on the crystal's structure and ground state.", "In a crystal of molecules, the gap in r²SCAN+rVV10 was typically 35 to 45% narrower than by G₀W₀ in our tests."], "values": {"sites": {"C1": {"Vzz_1e21_V_per_m2": 2.56, "asymmetry": 0.68}, "C2": {"Vzz_1e21_V_per_m2": 2.54, "asymmetry": 0.42}, "H1": {"Vzz_1e21_V_per_m2": 2.94, "asymmetry": 0.27, "isotope": "2H", "quadrupole_coupling_size_MHz": 0.203, "highest_NQR_line_MHz": 0.166}, "H2": {"Vzz_1e21_V_per_m2": 3.5, "asymmetry": 0.18, "isotope": "2H", "quadrupole_coupling_size_MHz": 0.242, "highest_NQR_line_MHz": 0.193}, "H3": {"Vzz_1e21_V_per_m2": 3.33, "asymmetry": 0.14, "isotope": "2H", "quadrupole_coupling_size_MHz": 0.23, "highest_NQR_line_MHz": 0.181}, "H4": {"Vzz_1e21_V_per_m2": 3.48, "asymmetry": 0.19, "isotope": "2H", "quadrupole_coupling_size_MHz": 0.24, "highest_NQR_line_MHz": 0.192}, "H5": {"Vzz_1e21_V_per_m2": 3.47, "asymmetry": 0.18, "isotope": "2H", "quadrupole_coupling_size_MHz": 0.24, "highest_NQR_line_MHz": 0.191}, "H6": {"Vzz_1e21_V_per_m2": 3.58, "asymmetry": 0.18, "isotope": "2H", "quadrupole_coupling_size_MHz": 0.248, "highest_NQR_line_MHz": 0.197}, "H7": {"Vzz_1e21_V_per_m2": 3.59, "asymmetry": 0.16, "isotope": "2H", "quadrupole_coupling_size_MHz": 0.248, "highest_NQR_line_MHz": 0.196}, "B": {"Vzz_1e21_V_per_m2": 0.37, "asymmetry": 0.52, "Vzz_axis": "towards a neighbouring F", "isotope": "11B", "quadrupole_coupling_size_MHz": 0.367, "highest_NQR_line_MHz": 0.191}, "O": {"Vzz_1e21_V_per_m2": -12.6, "asymmetry": 0.77, "isotope": "17O", "quadrupole_coupling_size_MHz": 7.81, "highest_NQR_line_MHz": 2.14}, "N1": {"Vzz_1e21_V_per_m2": -8.24, "asymmetry": 0.43, "isotope": "14N", "quadrupole_coupling_size_MHz": 4.07, "highest_NQR_line_MHz": 3.49}, "N2": {"Vzz_1e21_V_per_m2": -8.14, "asymmetry": 0.33, "isotope": "14N", "quadrupole_coupling_size_MHz": 4.02, "highest_NQR_line_MHz": 3.35}, "N3": {"Vzz_1e21_V_per_m2": -7.26, "asymmetry": 0.49, "isotope": "14N", "quadrupole_coupling_size_MHz": 3.59, "highest_NQR_line_MHz": 3.13}, "N4": {"Vzz_1e21_V_per_m2": -7.79, "asymmetry": 0.28, "isotope": "14N", "quadrupole_coupling_size_MHz": 3.85, "highest_NQR_line_MHz": 3.16}, "F1": {"Vzz_1e21_V_per_m2": 14.5, "asymmetry": 0.06}, "F2": {"Vzz_1e21_V_per_m2": 14.3, "asymmetry": 0.03}, "F3": {"Vzz_1e21_V_per_m2": 13.5, "asymmetry": 0.07}, "F4": {"Vzz_1e21_V_per_m2": 14.1, "asymmetry": 0.06}}}, "structure": {"cell": {"a": 7.792, "b": 9.296, "c": 9.455, "beta": 106.1}, "sites": [["C", "4e", 0.1279, 0.2128, 0.4887], ["C", "4e", 0.1326, 0.6059, 0.1865], ["H", "4e", 0.0887, 0.1783, 0.2649], ["H", "4e", 0.1259, 0.5627, 0.3963], ["H", "4e", 0.1743, 0.6471, -0.0097], ["H", "4e", 0.322, 0.516, 0.355], ["H", "4e", 0.358, 0.5768, 0.1243], ["H", "4e", 0.3553, 0.2267, 0.4206], ["H", "4e", 0.3715, 0.2148, 0.0979], ["B", "4e", 0.3377, 0.5542, 0.7153], ["O", "4e", 0.0589, 0.2211, 0.5914], ["N", "4e", 0.0366, 0.1588, 0.3512], ["N", "4e", 0.1973, 0.5575, 0.3221], ["N", "4e", 0.2263, 0.6002, 0.0897], ["N", "4e", 0.2949, 0.2461, 0.9983], ["F", "4e", 0.1638, 0.5445, 0.6246], ["F", "4e", 0.3479, 0.647, 0.8319], ["F", "4e", 0.3949, 0.0858, 0.2731], ["F", "4e", 0.4548, 0.5976, 0.6342]], "relaxed_in": "r²SCAN+rVV10", "starting_structure": "a measured one from the Crystallography Open Database"}, "ground_state": {"method": "r²SCAN+rVV10", "program": "dft", "energy_above_hull_meV_per_atom": 19, "magnetic_order": "none"}, "notes_on_the_results": {"notes": ["By Löwdin's projections, B's p orbital along the axis of Vzz holds 0.51 electrons, and the two across it 0.52 each on average. These counts move charge from anions to cations, so they compare only between sites with like neighbours, and to about 0.03 electron. In our tests an imbalance of under 0.2 electron followed the gradient poorly."]}, "run_times": {"this_property": ["r²SCAN+rVV10 single point with electric field gradients (76 atoms, 60 k-points): 30 s on 16 vCPUs (Intel Xeon).", "r²SCAN+rVV10 single point (76 atoms, 60 k-points): 96 s on 16 vCPUs (Intel Xeon).", "Together these used 34 vCPU-minutes."]}}